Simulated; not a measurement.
{"formula": "MgMnCl4", "space_group": "R-3m", "property": "refractive index and optical absorption", "method": {"name": "r²SCAN+U+rVV10 by independent particles, moved to HSE06's gap, without excitons, local fields, phonons or spin–orbit coupling", "program": "dft", "known_error": "We have no test on magnets, and in our tests on 54 other crystals with direct gaps over 1.2 eV, it missed the refractive index measured below the gap by 3% on average."}, "notes": ["In a magnet one shift for all transitions is crude, and those within an ion's own shell, which colour many such crystals, are missing. Local fields would lower the index and the absorption most for light polarised perpendicular to its layers. In our tests on four layered semiconductors, that index less the one within the layers was 0.2 to 0.6 too high, so a large birefringence may be half the real one, and a small one many times too small or of the wrong sign.", "The onsets share the error of HSE06's gap. We have no test on such salts of divalent manganese, and in our tests on ten ionic halides without moments, to which it gave 4 to 6 eV, HSE06 was 1.1 to 2.6 eV narrower than the measured band gap.", "The remaining notes are on the crystal's structure and ground state.", "In our tests on five chlorides and bromides, the gap in r²SCAN with a U was up to 1.5 eV too narrow.", "r²SCAN+U+rVV10 can choose the wrong magnetic order, or give one to a crystal that really has none."], "caution": "The crystal's structure or ground state is in some doubt; see the notes after the results.", "structure": {"cell": {"a": 3.657, "c": 34.964}, "sites": [["Mg", "3a", 0, 0, 0], ["Mn", "3b", 0, 0, 0.5], ["Cl", "6c", 0, 0, 0.1264], ["Cl", "6c", 0, 0, 0.2946]], "relaxed_in": "r²SCAN+U+rVV10 (U = 1.7 eV on Mn)", "starting_structure": "a calculated one, made by putting other elements into a structure from the Materials Project or the Crystallography Open Database and relaxing it with the learned potential PET-OMat"}, "values": {"refractive_index_at_long_wavelengths": 1.76, "electronic_permittivity": 3.1, "refractive_index_at_589_nm": 1.79, "refractive_index_at_589_nm_by_polarisation": {"across c": 1.8, "along c": 1.76}, "birefringence_at_long_wavelengths": 0.034, "birefringence_at_589_nm": 0.037, "abbe_number": 46, "onset_of_direct_absorption_at_1_per_μm_eV": 6.16, "onset_above_band_gap_eV": 1.58, "onset_of_direct_absorption_at_10_per_μm_eV": 6.58, "direct_absorption_at_589_nm_per_μm": 0, "efficiency_of_an_ideal_solar_cell_0.5_μm_thick_by_direct_absorption_percent": 0.0}, "ground_state": {"method": "r²SCAN+U+rVV10", "program": "dft", "energy_above_hull_meV_per_atom": 1, "magnetic_order": "ferromagnetic", "kind_of_order_is_decided_in_this_method": false}, "notes_on_the_results": {"notes": ["Every transition is moved up by 0.77 eV, which makes the least direct gap 5.54 eV, as in HSE06. The band gap in HSE06 is 4.58 eV, and without a phonon or the flip of a spin nothing is absorbed between the two.", "The transition across r²SCAN+U+rVV10's least direct gap, at Γ, is forbidden or nearly so: its Kane energy 2|p|²/m is under 0.01 eV. The first transition at that point whose mean Kane energy is 1 eV or more lies 0.94 eV higher.", "Direct absorption that is under 1 per μm, but can still matter in a thick piece, begins at the least direct gap of 5.54 eV.", "The polarisations' onsets lie close together: their spread, from where one reaches 1 per μm to where all do, is 0.03 eV.", "Up to 13 eV, the mean ε₂, smoothed by 0.1 eV, has a peak of 5.6 at 11.1 eV.", "The remaining notes are on the crystal's structure and ground state.", "The magnetic order is undecided, since the lowest states are too close to rank with confidence."]}, "run_times": {"this_property": ["HSE06 single point with band energies (6 atoms, 49 k-points, bands at 3 k-points, spin-polarised): 14 s on 16 vCPUs (Intel Xeon).", "r²SCAN+U+rVV10 single point with independent-particle optics (6 atoms, 338 k-points, 169-point k-mesh for the optics, 60 bands, k·p interpolation between the k-points, spin-polarised): 37 s on 4 vCPUs (Intel Xeon).", "r²SCAN+U+rVV10 single point with independent-particle optics (6 atoms, 338 k-points, 1 k-point for the optics, 21 empty bands, spin-polarised): 24 s on 4 vCPUs (AMD EPYC).", "Together these used 7.8 vCPU-minutes."]}}